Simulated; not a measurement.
{"property": "adsorption energy", "adsorbate": "SiF2", "adsorbate_name": "silicon difluoride", "adsorbate_formula": "F2Si", "surface": "bare NiSi(010), in the setting Pnma, whose b is the shortest axis", "series": ["Adsorption of SiF2 on bare silicides and aluminides, changing the compound"], "definition": "The energy of the slab with one adsorbate, less those of the relaxed clean slab and the free adsorbate, so that a negative one means binding. It has no zero-point, thermal or spin–orbit term.", "method": "Plane-wave PAW DFT, with a dipole correction and Gaussian smearing of 0.2 eV, extrapolated to none. r²SCAN+rVV10 relaxed the slabs at a cutoff of 570 eV with a shifted 2×2 mesh, and their energies are single points with a shifted 3×3 mesh. rev-vdW-DF2 and vdW-DF2 each relaxed the lowest structure and its references again, with no search of its own (so a looser form may be lower in it) and with the slab scaled to its own lattice, at 510 eV (570 for vdW-DF2). The free adsorbate is in a box, at Γ with 0.01 eV of smearing. The DFT code's cutoffs are the middle of a smooth edge, and its single points have its search for lower electronic states. The slab's runs have no spin.", "slab": "The slab was cut from the bulk crystal, with 5 atomic layers. The lowest 2 are held at the bulk's places. Its cell has 40 Ni and 40 Si, and one adsorbate on one side, which is 0.89 per nm².", "search": "The learned potential PET-MAD with D3 and another learned potential proposed poses from 208 starts and 24 further moves. DFT took a few steps in 13 trials, and went on to relax 6. The search was for the whole molecule, and didn't look for its reactions, whose products may lie much lower. Starts were put in contact, so a barrier may lie between the gas and a structure here.", "known_errors": "This sort of face wasn't checked against measurements. On others r²SCAN+rVV10 mostly bound small adsorbates too strongly, with mean errors of 23% for atoms, radicals and CO on bare metals, 31% for other molecules there and 41% on bare conducting compounds. Against the RPA on its own structures, on Cu, Ru, Mo and TiN, r²SCAN+rVV10 bound molecules more strongly by 0.42 eV on average (44%, in 38 cases), and atoms and radicals by 0.45 eV (12%, in 17). rev-vdW-DF2 did so by 21% and 13%. In 70 random cases, two searches that were at least as thorough as this one differed by over 0.05 eV in five (by up to 1.2 eV, or about 50%), and in a sixth only one of them found a minimum with the molecule whole. So a lower structure is missed in a few per cent or more. In 25 cases, 1.3 to 2 times the area moved the energy by 0.02 eV on average (1%), and 0.19 at most. On ten metallic faces two more held layers moved CO's and O's energies by 0.06 eV on average (2%), and by 0.13 at most.", "notes": ["This five-layer slab takes a (1×2) distortion of up to 0.5 Å, which is calculated and not a measured one, and an adsorbate can change it.", "The energies here count from a higher, metastable form."], "adsorption_energy_eV": {"r²SCAN+rVV10": -2.78, "rev-vdW-DF2": -2.21, "vdW-DF2": -1.58}, "agreement": "The 3 functionals agree on the sign. They span 1.20 eV, or 43% of r²SCAN+rVV10's value.", "lower_product_from_another_start": {"about": "So in r²SCAN+rVV10 the whole adsorbate is at best metastable. The barrier to this wasn't calculated and may be high, and other products may lie lower.", "binding": "It is split into FSi (bonded to the surface's Ni and Si) and F (bonded to the surface's Si). Within the adsorbate 1 Si–F bond opened.", "energy_from_the_same_zero_eV": {"r²SCAN+rVV10": -3.14, "rev-vdW-DF2": -2.66, "vdW-DF2": -1.7}}, "in_r²SCAN+rVV10": {"geometry": {"about": "A bond here is a distance within 0.4 Å of the sum of two covalent radii, or 0.3 Å with H.", "binding": "Its Si is bonded to 2 Si of the surface.", "bonds_to_the_surface": {"adsorbate Si (which had bonds to 2 F) to surface Si": {"ang": [2.36, 2.38], "bond_index_ICOBI": [0.82, 0.8]}}, "height_of_its_lowest_Si_over_the_outermost_Ni_and_Si_ang": 1.74, "its_most_changed_bonds_free_and_adsorbed_ang": {"Si–F": [[1.599, 1.594], [1.599, 1.598]]}, "angles_free_and_adsorbed_deg": {"at its bonded Si": [[100.6], [105.2]]}, "largest_move_in_the_slab_but_for_H_ang": {"Si": 0.19}, "shortest_distance_to_its_periodic_images_ang": 8.63}, "parts_of_the_energy_eV": {"straining_the_slab": 0.17, "straining_the_adsorbate": 0.02, "joining_the_two_in_those_shapes": -2.97}, "rVV10's_term_within_the_whole_eV": -0.22, "bader_charges_e": {"net_on_the_adsorbate's_atoms": -0.12, "at_its_closest_bonds_before_and_after": {"adsorbate Si (which had bonds to 2 F)": [1.75, 1.64], "surface Si": [0.27, 0.19]}}, "dipole_of_the_free_adsorbate_debye": 0.97, "work_function_clean_and_covered_eV": [4.81, 5.17], "vibrations": {"about": "Harmonic and unscaled. The slab is fixed but for atoms bonded to the adsorbate (unless 6.5 or more times as heavy as their partner), so some modes are partly the slab's. The zero-point change is with all of it fixed. The adsorbed list has only modes with over 12% of their kinetic energy on the adsorbate. Modes against the surface are rough, and those under 100 cm⁻¹ aren't listed.", "free_per_cm": [864, 845, 340], "adsorbed_per_cm": [893, 834, 464, 422, 320, 313, 292, 269, 154, 126, 122], "change_of_zero_point_energy_on_adsorption_eV": 0.06}, "other_relaxed_structures": [{"binding": "Its Si is bonded to 2 Ni of the surface. Within the slab 4 Ni–Si bonds opened and 2 Ni–Si bonds formed.", "closest_bonds": ["adsorbate Si (which had bonds to 2 F) to surface Ni, 2.25 Å", "adsorbate Si (which had bonds to 2 F) to surface Ni, 2.26 Å"], "energy_from_the_same_zero_eV": -2.53}], "structure": {"about": "In Å, from the slab's nearest atom, with z along the outward normal.", "cell_ang": [[10.179, 0.0, 0.0], [0.0, 11.095, 0.0], [0.0, 0.0, 24.0]], "adsorbate": ["Si -1.11 1.34 1.59", "F -0.26 2.24 2.59", "F -2.00 0.40 2.53"], "nearest_atoms_of_the_slab": ["Si 0.00 0.00 0.00", "Si -2.43 2.56 0.04", "Ni -1.53 0.97 -1.63", "Ni -1.67 -1.54 -0.13", "Ni 0.86 4.04 -0.17", "Si -0.68 3.19 -1.57", "Ni 0.99 1.60 -1.53", "Si 2.58 2.66 -0.17", "Ni -1.64 4.85 -0.21", "Si -5.02 -0.07 -0.12"]}}, "as_the_other_functionals_relaxed_it": {"rev-vdW-DF2": {"lattice_longer_by_percent": 0.9, "bond_from_its_Si_to_Si_ang": 2.36, "clean_slab's_largest_move_from_r²SCAN+rVV10's_scaled_one_ang": 0.5}, "vdW-DF2": {"lattice_longer_by_percent": 4.0, "bond_from_its_Si_to_Si_ang": 2.38, "clean_slab's_largest_move_from_r²SCAN+rVV10's_scaled_one_ang": 0.5}}, "orbital_levels_from_the_vacuum_eV": {"about": "An empty level within 1.2 eV of the vacuum is left out.", "r²SCAN+rVV10": {"free_adsorbate": {"highest_filled": -7.35, "lowest_empty": -2.88}}}, "runs_below": "They are those on the slab with its adsorbate, and any that ran out of memory. The references' had like inputs, and are left out with their warnings. The first steps were stopped after six on purpose, which the DFT code can call a failure.", "run_times": ["relaxations with a learned potential, and not DFT (83 atoms): 24 s on one shared H100.", "search for poses with the learned potential PET-MAD-S 1.6.0 and D3 (83 atoms): 563 s on 16 vCPUs (Intel Xeon).", "r²SCAN+rVV10 first steps from several poses in the DFT code, 4 runs (83 atoms): 393 to 1,661 s each on 8 vCPUs (Intel Xeon).", "r²SCAN+rVV10 relaxation, 4 runs (83 atoms): 96 to 413 s each on 8 vCPUs (AMD EPYC, Intel Xeon).", "r²SCAN+rVV10 forces at displaced structures, for vibrations, in the DFT code (83 atoms): 3,869 s on 8 vCPUs (Intel Xeon).", "r²SCAN+rVV10 single point, 3 runs (83 atoms): 271 to 1,704 s each on 8 vCPUs (AMD EPYC, Intel Xeon).", "rev-vdW-DF2 relaxation, 2 runs (83 atoms): 189 to 314 s each on 8 vCPUs (AMD EPYC, Intel Xeon).", "rev-vdW-DF2 single point, 2 runs (83 atoms): 137 to 158 s each on 8 vCPUs (Intel Xeon).", "vdW-DF2 relaxation, 2 runs (83 atoms): 273 to 569 s each on 8 vCPUs (Intel Xeon).", "vdW-DF2 single point, 2 runs (83 atoms): 179 to 563 s each on 8 vCPUs (Intel Xeon)."]}